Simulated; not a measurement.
{"formula": "Ag2Ga2Se3S", "space_group": "C2", "property": "point defect", "of": {"defect": "Ga on Ag's site"}, "method": {"name": "r²SCAN supercell at one k-point, searched from several starting structures in PBEsol, corrected for its size, and set against HSE06's band edges", "program": "VASP 6.6.1, with our DFT code for the band edges and the permittivity, and pydefect 0.10.1 for the correction", "known_error": "This sort of defect wasn't checked systematically, but donors' levels deeper than 0.1 eV were 0.4 eV from measured ones on average, and anion vacancies' 0.6 eV; formation energies were 0.5 eV off for Schottky and Frenkel pairs, nearly all in halides, and a like calculation of neutral oxygen vacancies was 0.8 eV off."}, "notes": ["Charges from +2 to 0 were calculated, in a supercell of 48 atoms whose images lie 10.9 Å apart. There, at one mean-value k-point, away from Γ, VASP relaxed nine defect structures with PBEsol, and then, with r²SCAN, the best at each charge that the defect held. A relaxation stops, often at its first step in the second functional, once it is predicted to gain under 4 meV more in the first or 8 meV in the second, and that gain is counted. One that runs out of steps may have up to 50 meV left. The size correction (after Kumagai and Oba) uses a static permittivity of 10.1 to 10.4 by axis.", "The remaining notes are on the crystal's structure and ground state.", "r²SCAN puts Cu's and Ag's filled d levels too high, so such a compound's gap is typically 0.6 to 1.1 eV too narrow, and can close."], "caution": "Some of these results are doubtful; see the notes after them.", "structure": {"cell": {"a": 12.29, "b": 6.011, "c": 5.883, "beta": 118.43}, "sites": [["Ag", "4c", 0.1139, 0, 0.8276], ["Ga", "4c", 0.1246, 0.4961, 0.3764], ["Se", "2a", 0, 0.7206, 0], ["Se", "4c", 0.2429, 0.2359, 0.2699], ["S", "2b", 0, 0.3002, 0.5]], "relaxed_in": "r²SCAN", "starting_structure": "a calculated one from the Materials Project"}, "values": {"host_band_gap_eV": 1.64, "stable_charges": [2, 1, 0], "further_charges_may_be_stable": true, "transition_levels": [{"charges": "+2/+1", "above_valence_band_eV": 1.12, "below_conduction_band_eV": 0.53}, {"charges": "+1/0", "above_valence_band_eV": 1.12, "below_conduction_band_eV": 0.52}], "formation_energy_with_fermi_level_at_valence_band_top_eV": {"+2": -0.78, "+1": 0.33, "0": 1.46}, "formation_energy_with_fermi_level_in_mid_gap_eV": 0.86, "growth_for_these_energies": {"favours_the_defect": "most", "chemical_potentials_from_elements_at_0_K_eV": {"Ga": -0.6, "Ag": 0.0}, "in_equilibrium_with": ["solid AgGaS₂ from the Materials Project", "solid GaSe from the Materials Project"]}, "opposite_growth": {"chemical_potentials_from_elements_at_0_K_eV": {"Ga": -1.9, "Ag": -0.2}, "in_equilibrium_with": ["solid AgGaS₂ from the Materials Project", "solid AgSe₂ (structure by analogy)", "solid Ag₉GaSe₆ from the Materials Project"], "adds_to_formation_energy_eV": 1.1}, "unpaired_electrons": {"+2": 0, "+1": 1, "0": 0}, "capture_of_a_carrier": {"charge_before": 1, "captures": "hole", "zero_phonon_line_eV": 1.12, "relaxation_energy_eV": 0.5, "mean_phonon_energy_meV": 21, "huang_rhys_factor": 23.5, "classical_barrier_to_nonradiative_capture_eV": 0.19, "emission_peak_if_radiative_eV": 0.62, "emission_width_at_300_K_eV": 0.39}}, "ground_state": {"method": "r²SCAN", "program": "our DFT code", "energy_above_hull_meV_per_atom": 2, "magnetic_order": "none"}, "notes_on_the_results": {"notes": ["Aligned by the mean electrostatic potential, HSE06's valence-band top lies 0.39 eV below r²SCAN's, and its conduction-band bottom 0.22 eV above r²SCAN's, whose gap is 1.04 eV with the supercell's settings. Unless it is said below, a deep level stays put while those edges move, so its depth changes by that edge's shift.", "At a charge of +2, it has 1 S at 2.38 Å and 3 Se at 2.48 Å, where Ag had 1 S at 2.52 Å and 3 Se at 2.63 to 2.71 Å. At a charge of +1, with one unpaired electron and 34% of the atoms' spin on one Ga, it has 1 S at 2.54 Å and 3 Se at 2.63 Å, where Ag had 1 S at 2.52 Å and 3 Se at 2.63 to 2.71 Å. At a charge of 0, it has 1 S at 2.67 Å, 3 Se at 2.75 to 3.03 Å and 1 Ag at 2.91 Å, where Ag had 1 S at 2.52 Å and 3 Se at 2.63 to 2.71 Å, and lies 0.6 Å off the site.", "These energies put the crystal 2 meV per atom above its competing phases of other formulas, which is within the functional's error, so it is taken as level with them, which narrows the chemical potentials' range or fixes them.", "At a charge of +1 the defect can capture a hole from the valence-band top, which frees 1.12 eV. The atoms then move, by 4.2 amu^½ Å in mass-weighted distance, and give 0.50 eV to phonons, so the emission peaks at 0.62 eV. Of that relaxation, 0.07 eV is the correction for the cell's size, mostly for the ions' polarisation beyond it. The motion and its forces are only those within the cell. By the forces that set off that motion, the phonons' mean energy is 21 meV, and so the Huang–Rhys factor is 24. That makes the band 0.24 eV wide at half its height in the cold, and 0.39 eV at 300 K. The two states' parabolas cross 0.19 eV up, which is the classical barrier to capture without light. Any error in HSE06's gap passes into these energies. Stiff modes rule the phonons' mean energy, so the Huang–Rhys factor is a lower bound. In our tests in GaN, this method's emission peaks were 0.15 to 0.9 eV too low.", "No run was made at a negative charge, since the search stops where PBEsol shows no level of the defect's own for more electrons, so such a state isn't ruled out.", "With the Fermi level less than 0.39 eV above the valence-band top its energy is below zero, so it would form until it had pushed the Fermi level back.", "The charge +1 is stable by only 0.01 eV, which is within this method's error, so it may not be stable at all. Places off the site weren't searched at a charge of +2, and so small an ion may lie lower at one. Only the nearest neighbours are listed, so longer bonds may be left out."]}, "run_times": {"this_property": ["Our DFT code, r²SCAN single point (8 atoms, 60 k-points): 11 s on 4 vCPUs (AMD EPYC).", "Our DFT code, HSE06 single point with band energies (8 atoms, 75 k-points, bands at 1 k-point): 1.7 min on 16 vCPUs (AMD EPYC).", "Our DFT code, r²SCAN single point with band energies (8 atoms, 5×5×5 k-mesh, bands at 4 k-points): 20 s on 4 vCPUs (AMD EPYC).", "Our DFT code, r²SCAN DFPT Γ-point phonons, permittivity and Born charges with their ground state (8 atoms, 135 k-points, 594-point k-mesh for the density and further k-points of its own for the field's response): 5.2 min on 16 vCPUs (AMD EPYC).", "pydefect, finite-size charge corrections, 12 runs: 2 to 3 s each on 4 vCPUs (AMD EPYC), summing to 28 s.", "Its runs, timed or not, include those on the perfect crystal, and any on an element, but not those behind its hull of competing phases."]}}